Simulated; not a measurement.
{"formula": "CsYUSe5", "space_group": "Cmcm", "property": "orbital make-up of the electronic states", "method": {"name": "r²SCAN+rVV10, with Löwdin's projections of the states", "program": "our DFT code", "known_error": "In our tests on 61 crystals, our DFT code and VASP agreed within 0.05 eV on a centre and 1 point on a share nine times in ten, but another choice of orbitals often changes a share by 10 to 60% of itself, and typically moves a centre by 0.1 eV, or by 0.3 for an early metal's d and 0.7 for a metal's p."}, "notes": ["Our DFT code projects the states on free atoms' orbitals, made orthogonal by Löwdin's method, and our own script averages over energy, so counts and shares are approximate.", "A shell's centre is the mean energy of the middle 80% of its filled states, over all its element's atoms, and its marks are the means around their 10% and 90% points. Its count includes its share of the bonds, so a formally empty shell has one too.", "Energies are from the valence-band top, and states are counted down to −12 eV, or −17 for Cs 5p, Y 4d, U 6d and Se 4p. A shell may have gaps between its marks, so its centre is a mean and needn't be a level. Weight in a distant band can pull a mark far out, and the centre too.", "In reality the 5f states of U are much changed by spin–orbit coupling and by correlation, which are left out, so their figures are only a rough guide.", "The shares of the highest filled and the lowest empty state are means over any states that are degenerate with them. Those within 0.3 eV can differ, since a flatter band nearby can outweigh that state.", "The rest of the states lies in shells that aren't named, such as most elements' outer s, or in no orbital, as between the atoms. Most metals' empty p shells aren't projected on, so their neighbours' counts and shares take in part of that weight.", "The empty d shell of Cs isn't projected on, so the other atoms' shares take in part of that weight.", "The d shells of Y and U are wide enough to take in part of the neighbours' states, so their weight in the filled states can be too high.", "These states are calculated without spin–orbit coupling, which would split Cs 5p and Se 4p.", "The remaining notes are on the crystal's structure and ground state.", "A partly filled 5f shell has several states in r²SCAN, and a calculation can end in one that is up to 0.1 eV per atom above the lowest, with another gap and another ranking of the magnetic orders.", "The ground state's moments on uranium are the spins alone, without the orbital moments that spin–orbit coupling brings. The real moments on uranium, and their order, may be quite different, or they may vanish.", "r²SCAN puts the filled 5f levels of uranium too high and the empty ones too low, so the real gap may be much wider than r²SCAN's.", "r²SCAN+rVV10 can choose the wrong magnetic order, or give one to a crystal that really has none."], "structure": {"cell": {"a": 4.111, "b": 21.41, "c": 11.085}, "sites": [["Cs", "4c", 0, 0.1591, 0.25], ["Y", "4a", 0, 0, 0], ["U", "4c", 0, 0.3784, 0.25], ["Se", "4c", 0, 0.9751, 0.25], ["Se", "8f", 0, 0.2036, 0.6433], ["Se", "8f", 0, 0.4084, 0.5107]], "relaxed_in": "r²SCAN+rVV10", "starting_structure": "a calculated one, made by putting other elements into a structure from the Materials Project or the Crystallography Open Database and relaxing it with the learned potential PET-OMat"}, "values": {"filled_shells": {"Cs 5p": {"electrons_per_atom": 6.0, "centre_eV": -8.54, "lower_mark_eV": -8.9, "upper_mark_eV": -8.3}, "Y 4d": {"electrons_per_atom": 1.8, "centre_eV": null, "lower_mark_eV": null, "upper_mark_eV": -1.4}, "U 6d": {"electrons_per_atom": 2.4, "centre_eV": null, "lower_mark_eV": null, "upper_mark_eV": -1.7}, "U 5f": {"electrons_per_atom": 2.9, "centre_eV": -0.71, "lower_mark_eV": -2.3, "upper_mark_eV": -0.1}, "Se 4p": {"electrons_per_atom": 4.5, "centre_eV": -2.48, "lower_mark_eV": -4.4, "upper_mark_eV": -1.1}}, "shares_within_0.3_eV_of_the_valence_band_top_percent": {"U 5f": 85, "Se 4p": 12, "U 6d": 2, "Y 4d": 1, "the rest": 1}, "shares_within_0.3_eV_of_the_conduction_band_bottom_percent": {"U 5f": 83, "Se 4p": 11, "U 6d": 3, "Y 4d": 2, "the rest": 2}, "shares_of_the_highest_filled_state_percent": {"U 5f": 85, "Se 4p": 14, "the rest": 1}, "shares_of_the_lowest_empty_state_percent": {"U 5f": 78, "Se 4p": 12, "Y 4d": 3, "U 6d": 3, "the rest": 3}}, "ground_state": {"method": "r²SCAN+rVV10", "program": "our DFT code", "energy_above_hull_meV_per_atom": 0, "magnetic_order": "antiferromagnetic"}, "notes_on_the_results": {"notes": ["Part of Y 4d lies far down, among the s bands, which pull its lower mark down to −11.3 eV, and can pull its centre too, which comes out at −3.25 eV, so neither is given as a value.", "Part of U 6d lies far down, among the s bands, which pull its lower mark down to −12.7 eV, and can pull its centre too, which comes out at −4.25 eV, so neither is given as a value.", "The highest energy at which Cs 5p holds most of the states is −8.18 eV, and the next band begins 3.15 eV above that."]}, "run_times": {"this_property": ["Our DFT code, r²SCAN+rVV10 single point with density of states, with its SCF unconverged (32 atoms, 7×7×7 k-mesh, 14×14×14 k-mesh for the density of states, spin-polarised): 31 min on 32 vCPUs (Intel Xeon).", "Our DFT code, r²SCAN+rVV10 single point with density of states (32 atoms, 7×7×7 k-mesh, 14×14×14 k-mesh for the density of states, spin-polarised): 2.3 h on 32 vCPUs (Intel Xeon).", "Together these used 89 vCPU-hours."]}}